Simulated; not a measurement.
{"material": "Si₀.₅₆₂₅Ge₀.₄₃₇₅/Si₀.₁₅₆₂₅Ge₀.₈₄₃₇₅ on Ge(001)", "family": "junctions of silicon, germanium and tin", "design": {"substrate": "Ge", "face": "001", "first": "Si0.5625Ge0.4375", "second": "Si0.15625Ge0.84375"}, "junction": "Si₀.₅₆₂₅Ge₀.₄₃₇₅/Si₀.₁₅₆₂₅Ge₀.₈₄₃₇₅ on Ge(001)", "substrate": "Ge", "face": "001", "method": "VASP. Each layer is strained to the substrate's lattice and relaxed in r²SCAN+rVV10. Its band edges are HSE06's, plus the shift that spin–orbit coupling gives the valence edge in r²SCAN. A superlattice of the two, relaxed in r²SCAN, lines them up. An alloy's conduction edge is the centre of its lowest unfolded valley. Its valence edge comes from the centre of its cell's three top levels, split again by the standard three-band formula, with its parents' calculated splitting under this strain and the cell's own strength of spin–orbit coupling.", "check_against_measurements": {"summary": "Against 19 measured junctions on (001), the barrier for holes missed by 0.10 eV on average, which passed narrowly. Most were measured by only one laboratory each, 17 have pure silicon as one side, and only three differ in tin, by up to 10%. The four barriers for electrons all join silicon to alloys with at most 35% germanium, so those in germanium-rich or tin alloys are unchecked, as are junctions of germanium with its tin alloys, the (110) face and the gaps.", "properties": {"barrier for holes": {"bar": "met", "least_change_taken_as_resolved": "0.2 eV"}, "barrier for electrons": {"bar": "missed, with only four measured junctions against the six needed, though those were 0.05 eV off on average", "least_change_taken_as_resolved": "0.2 eV"}}}, "limits": "The atoms are at rest and the interfaces abrupt. Each layer is taken as coherent and uniform, whether or not it could be grown so. This method's gaps are mostly too small, by up to about 0.3 eV in cubic III–V compounds, 0.5 in cubic II–VI ones and 0.9 in ZnO, so it can close a narrow gap that is really open. Against the centre of the top levels in cells of 256 atoms, in r²SCAN without spin–orbit coupling, an alloy's valence edge was mostly within 0.04 eV, but up to 0.12 too low in alloys of very unlike anions, whose highest, partly localised level lay up to 0.18 above it. The small cell also mixes the valleys, so the conduction edge can lie 0.3 eV above the cell's lowest level, and is then uncertain by about 0.1.", "definition": "A barrier is the step in energy that a carrier meets in passing from the first layer into the second, as the mean of the superlattice's two interfaces. For electrons it is the second layer's conduction edge less the first's, and for holes the first layer's valence edge less the second's.", "barriers_eV": {"HSE06": {"electrons": 0.424, "holes": -0.173}, "HSE06 with spin–orbit coupling": {"electrons": 0.424, "holes": -0.22}}, "alignment_as_calculated": "of type II, with electrons in the first layer and holes in the second, whose edges lie 0.42 eV apart", "first_layer": {"material": "Si0.5625Ge0.4375", "cell": "one special quasirandom structure of 32 atoms", "unstrained_a_by_Vegards_law_A": 5.527, "mean_strain_in_plane_percent": 2.23, "strain_along_growth_axis_percent": -1.86, "mean_tensile_stress_in_plane_GPa": 3.7, "mean_bond_lengths_A": {"Ge–Ge": 2.46, "Si–Ge": 2.42, "Si–Si": 2.38}, "band_gap_eV": {"HSE06": 0.655, "HSE06 with spin–orbit coupling": 0.64}, "HSE06_valleys_above_conduction_edge_eV": {"Δ": [0.39, 0.39, 0.0], "X": [0.48, 0.5, 0.18], "L": [0.58, 0.58, 0.58, 0.58], "Γ": [1.54]}, "splitting_of_top_two_valence_bands_from_its_parents_under_this_strain_eV": 0.25, "small_cells_own_highest_level_above_the_valence_edge_eV": -0.009, "structure_before_relaxing": {"cell_A": [[7.99, 0.0, 0.0], [0.0, 7.99, 0.0], [0.0, 0.0, 10.828]], "symbols": ["Si", "Si", "Ge", "Si", "Si", "Si", "Ge", "Si", "Ge", "Si", "Si", "Si", "Ge", "Ge", "Si", "Ge", "Si", "Si", "Si", "Si", "Si", "Ge", "Si", "Ge", "Ge", "Ge", "Si", "Ge", "Ge", "Ge", "Si", "Ge"], "positions_A": [[0.0, 0.0, 0.677], [1.998, 0.0, 2.03], [1.998, 1.998, 3.384], [0.0, 1.998, 4.737], [0.0, 0.0, 6.091], [1.998, 0.0, 7.444], [1.998, 1.998, 8.797], [0.0, 1.998, 10.151], [0.0, 3.995, 0.677], [1.998, 3.995, 2.03], [1.998, 5.993, 3.384], [0.0, 5.993, 4.737], [0.0, 3.995, 6.091], [1.998, 3.995, 7.444], [1.998, 5.993, 8.797], [0.0, 5.993, 10.151], [3.995, 0.0, 0.677], [5.993, 0.0, 2.03], [5.993, 1.998, 3.384], [3.995, 1.998, 4.737], [3.995, 0.0, 6.091], [5.993, 0.0, 7.444], [5.993, 1.998, 8.797], [3.995, 1.998, 10.151], [3.995, 3.995, 0.677], [5.993, 3.995, 2.03], [5.993, 5.993, 3.384], [3.995, 5.993, 4.737], [3.995, 3.995, 6.091], [5.993, 3.995, 7.444], [5.993, 5.993, 8.797], [3.995, 5.993, 10.151]]}, "structure_after_relaxing": {"cell_A": [[7.99, 0.0, 0.0], [0.0, 7.99, 0.0], [0.0, 0.0, 10.849]], "symbols": ["Si", "Si", "Ge", "Si", "Si", "Si", "Ge", "Si", "Ge", "Si", "Si", "Si", "Ge", "Ge", "Si", "Ge", "Si", "Si", "Si", "Si", "Si", "Ge", "Si", "Ge", "Ge", "Ge", "Si", "Ge", "Ge", "Ge", "Si", "Ge"], "positions_A": [[-0.007, 0.021, 0.703], [1.99, -0.018, 2.013], [1.998, 1.982, 3.39], [-0.017, 1.96, 4.741], [0.022, -0.006, 6.075], [1.991, -0.017, 7.414], [1.967, 1.953, 8.815], [-0.018, 1.96, 10.189], [0.023, 3.972, 0.678], [1.989, 4.013, 2.064], [1.968, 6.008, 3.361], [0.002, 6.031, 4.712], [-0.009, 4.003, 6.048], [1.989, 4.015, 7.467], [1.997, 6.037, 8.786], [0.003, 6.031, 10.158], [4.001, -0.007, 0.729], [5.999, 0.002, 2.041], [5.993, 1.951, 3.419], [4.013, 1.959, 4.743], [3.974, 0.021, 6.102], [6.001, 0.003, 7.442], [6.022, 1.981, 8.843], [4.015, 1.961, 10.191], [3.973, 4.005, 0.707], [6.002, 3.992, 2.097], [6.021, 6.037, 3.391], [3.992, 6.03, 4.714], [4.004, 3.971, 6.078], [6.002, 3.991, 7.499], [5.993, 6.008, 8.814], [3.992, 6.033, 10.158]]}}, "second_layer": {"material": "Si0.15625Ge0.84375", "cell": "one special quasirandom structure of 32 atoms", "unstrained_a_by_Vegards_law_A": 5.616, "mean_strain_in_plane_percent": 0.61, "strain_along_growth_axis_percent": -0.6, "mean_tensile_stress_in_plane_GPa": 1.0, "mean_bond_lengths_A": {"Ge–Ge": 2.449, "Si–Ge": 2.409, "Si–Si": 2.371}, "band_gap_eV": {"HSE06": 0.906, "HSE06 with spin–orbit coupling": 0.844}, "HSE06_valleys_above_conduction_edge_eV": {"L": [0.0, 0.01, 0.0, 0.01], "Δ": [0.13, 0.13, 0.0], "X": [0.24, 0.26, 0.14], "Γ": [0.35]}, "splitting_of_top_two_valence_bands_from_its_parents_under_this_strain_eV": 0.058, "small_cells_own_highest_level_above_the_valence_edge_eV": 0.003, "structure_before_relaxing": {"cell_A": [[7.99, 0.0, 0.0], [0.0, 7.99, 0.0], [0.0, 0.0, 11.168]], "symbols": ["Si", "Ge", "Ge", "Ge", "Si", "Ge", "Ge", "Ge", "Ge", "Ge", "Ge", "Ge", "Si", "Ge", "Ge", "Ge", "Ge", "Ge", "Si", "Si", "Ge", "Ge", "Ge", "Ge", "Ge", "Ge", "Ge", "Ge", "Ge", "Ge", "Ge", "Ge"], "positions_A": [[0.0, 0.0, 0.698], [1.998, 0.0, 2.094], [1.998, 1.998, 3.49], [0.0, 1.998, 4.886], [0.0, 0.0, 6.282], [1.998, 0.0, 7.678], [1.998, 1.998, 9.074], [0.0, 1.998, 10.47], [0.0, 3.995, 0.698], [1.998, 3.995, 2.094], [1.998, 5.993, 3.49], [0.0, 5.993, 4.886], [0.0, 3.995, 6.282], [1.998, 3.995, 7.678], [1.998, 5.993, 9.074], [0.0, 5.993, 10.47], [3.995, 0.0, 0.698], [5.993, 0.0, 2.094], [5.993, 1.998, 3.49], [3.995, 1.998, 4.886], [3.995, 0.0, 6.282], [5.993, 0.0, 7.678], [5.993, 1.998, 9.074], [3.995, 1.998, 10.47], [3.995, 3.995, 0.698], [5.993, 3.995, 2.094], [5.993, 5.993, 3.49], [3.995, 5.993, 4.886], [3.995, 3.995, 6.282], [5.993, 3.995, 7.678], [5.993, 5.993, 9.074], [3.995, 5.993, 10.47]]}, "structure_after_relaxing": {"cell_A": [[7.99, 0.0, 0.0], [0.0, 7.99, 0.0], [0.0, 0.0, 11.165]], "symbols": ["Si", "Ge", "Ge", "Ge", "Si", "Ge", "Ge", "Ge", "Ge", "Ge", "Ge", "Ge", "Si", "Ge", "Ge", "Ge", "Ge", "Ge", "Si", "Si", "Ge", "Ge", "Ge", "Ge", "Ge", "Ge", "Ge", "Ge", "Ge", "Ge", "Ge", "Ge"], "positions_A": [[-0.005, 0.009, 0.712], [1.97, 0.006, 2.082], [2.013, 1.993, 3.518], [-0.028, 1.998, 4.908], [-0.004, 0.005, 6.274], [1.973, 0.009, 7.64], [1.983, 1.993, 9.065], [-0.0, 1.969, 10.492], [-0.005, 3.986, 0.712], [1.997, 3.99, 2.106], [1.984, 5.998, 3.495], [-0.001, 5.993, 4.932], [-0.004, 3.99, 6.275], [1.969, 3.986, 7.647], [1.987, 5.997, 9.059], [-0.005, 6.021, 10.498], [4.0, 0.004, 0.703], [6.02, 0.032, 2.107], [5.979, 1.993, 3.517], [4.022, 1.993, 4.856], [4.001, 0.032, 6.251], [6.018, 0.004, 7.647], [6.007, 1.993, 9.065], [3.995, 1.997, 10.453], [3.999, 3.991, 0.703], [5.992, 3.963, 2.129], [6.006, 5.997, 3.495], [3.996, 5.997, 4.877], [4.0, 3.963, 6.251], [6.022, 3.991, 7.654], [6.003, 5.997, 9.059], [3.999, 5.993, 10.459]]}}, "superlattice_before_relaxing": {"cell_A": [[7.99, 0.0, 0.0], [0.0, 7.99, 0.0], [0.0, 0.0, 33.021]], "symbols": ["Si", "Si", "Ge", "Si", "Si", "Si", "Ge", "Si", "Ge", "Si", "Si", "Si", "Ge", "Ge", "Si", "Ge", "Si", "Si", "Si", "Si", "Si", "Ge", "Si", "Ge", "Ge", "Ge", "Si", "Ge", "Ge", "Ge", "Si", "Ge", "Si", "Si", "Ge", "Si", "Ge", "Si", "Si", "Si", "Si", "Si", "Si", "Si", "Ge", "Ge", "Si", "Ge", "Si", "Ge", "Ge", "Ge", "Si", "Ge", "Ge", "Ge", "Ge", "Ge", "Ge", "Ge", "Si", "Ge", "Ge", "Ge", "Ge", "Ge", "Si", "Si", "Ge", "Ge", "Ge", "Ge", "Ge", "Ge", "Ge", "Ge", "Ge", "Ge", "Ge", "Ge", "Si", "Ge", "Ge", "Ge", "Ge", "Ge", "Ge", "Ge", "Ge", "Ge", "Si", "Si", "Ge", "Ge", "Ge", "Ge"], "positions_A": [[7.983, 0.021, 0.703], [1.99, 7.973, 2.013], [1.998, 1.982, 3.39], [7.973, 1.96, 4.741], [0.022, 7.984, 6.075], [1.991, 7.973, 7.414], [1.967, 1.953, 8.815], [7.972, 1.96, 10.189], [0.023, 3.972, 0.678], [1.989, 4.013, 2.064], [1.968, 6.008, 3.361], [0.002, 6.031, 4.712], [7.981, 4.003, 6.048], [1.989, 4.015, 7.467], [1.997, 6.037, 8.786], [0.003, 6.031, 10.158], [4.001, 7.983, 0.729], [5.999, 0.002, 2.041], [5.993, 1.951, 3.419], [4.013, 1.959, 4.743], [3.974, 0.021, 6.102], [6.001, 0.003, 7.442], [6.022, 1.981, 8.843], [4.015, 1.961, 10.191], [3.973, 4.005, 0.707], [6.002, 3.992, 2.097], [6.021, 6.037, 3.391], [3.992, 6.03, 4.714], [4.004, 3.971, 6.078], [6.002, 3.991, 7.499], [5.993, 6.008, 8.814], [3.992, 6.033, 10.158], [7.983, 0.021, 11.552], [1.99, 7.973, 12.862], [1.998, 1.982, 14.239], [7.973, 1.96, 15.59], [0.023, 3.972, 11.527], [1.989, 4.013, 12.913], [1.968, 6.008, 14.21], [0.002, 6.031, 15.561], [4.001, 7.983, 11.578], [5.999, 0.002, 12.89], [5.993, 1.951, 14.268], [4.013, 1.959, 15.592], [3.973, 4.005, 11.556], [6.002, 3.992, 12.946], [6.021, 6.037, 14.239], [3.992, 6.03, 15.562], [7.985, 0.009, 16.985], [1.97, 0.006, 18.355], [2.013, 1.993, 19.791], [7.963, 1.998, 21.181], [7.986, 0.005, 22.547], [1.973, 0.009, 23.913], [1.983, 1.993, 25.338], [7.99, 1.969, 26.765], [7.985, 3.986, 16.985], [1.997, 3.99, 18.379], [1.984, 5.998, 19.768], [7.989, 5.993, 21.205], [7.986, 3.99, 22.548], [1.969, 3.986, 23.92], [1.987, 5.997, 25.332], [7.986, 6.021, 26.771], [4.0, 0.004, 16.976], [6.02, 0.032, 18.38], [5.979, 1.993, 19.79], [4.022, 1.993, 21.129], [4.001, 0.032, 22.524], [6.018, 0.004, 23.92], [6.007, 1.993, 25.339], [3.995, 1.997, 26.726], [3.999, 3.991, 16.976], [5.992, 3.963, 18.403], [6.006, 5.997, 19.768], [3.996, 5.997, 21.151], [4.0, 3.963, 22.524], [6.022, 3.991, 23.927], [6.003, 5.997, 25.332], [3.999, 5.993, 26.732], [7.985, 0.009, 28.15], [1.97, 0.006, 29.52], [2.013, 1.993, 30.956], [7.963, 1.998, 32.346], [7.985, 3.986, 28.15], [1.997, 3.99, 29.544], [1.984, 5.998, 30.933], [7.989, 5.993, 32.37], [4.0, 0.004, 28.141], [6.02, 0.032, 29.545], [5.979, 1.993, 30.955], [4.022, 1.993, 32.294], [3.999, 3.991, 28.141], [5.992, 3.963, 29.568], [6.006, 5.997, 30.933], [3.996, 5.997, 32.315]]}, "superlattice_after_relaxing": {"cell_A": [[7.99, 0.0, 0.0], [0.0, 7.99, 0.0], [0.0, 0.0, 33.021]], "symbols": ["Si", "Si", "Ge", "Si", "Si", "Si", "Ge", "Si", "Ge", "Si", "Si", "Si", "Ge", "Ge", "Si", "Ge", "Si", "Si", "Si", "Si", "Si", "Ge", "Si", "Ge", "Ge", "Ge", "Si", "Ge", "Ge", "Ge", "Si", "Ge", "Si", "Si", "Ge", "Si", "Ge", "Si", "Si", "Si", "Si", "Si", "Si", "Si", "Ge", "Ge", "Si", "Ge", "Si", "Ge", "Ge", "Ge", "Si", "Ge", "Ge", "Ge", "Ge", "Ge", "Ge", "Ge", "Si", "Ge", "Ge", "Ge", "Ge", "Ge", "Si", "Si", "Ge", "Ge", "Ge", "Ge", "Ge", "Ge", "Ge", "Ge", "Ge", "Ge", "Ge", "Ge", "Si", "Ge", "Ge", "Ge", "Ge", "Ge", "Ge", "Ge", "Ge", "Ge", "Si", "Si", "Ge", "Ge", "Ge", "Ge"], "positions_A": [[7.983, 0.007, 0.718], [1.999, 7.979, 2.008], [1.999, 1.98, 3.398], [7.974, 1.959, 4.747], [0.023, 7.98, 6.074], [1.99, 7.971, 7.418], [1.966, 1.95, 8.821], [7.973, 1.957, 10.197], [0.017, 3.984, 0.712], [2.002, 4.004, 2.065], [1.981, 6.008, 3.354], [0.004, 6.032, 4.699], [7.982, 4.006, 6.048], [1.988, 4.016, 7.474], [1.996, 6.04, 8.792], [0.004, 6.036, 10.165], [4.003, 8.018, 0.703], [5.992, 0.009, 2.04], [5.992, 1.948, 3.432], [4.013, 1.956, 4.754], [3.974, 0.02, 6.111], [6.002, 0.002, 7.448], [6.024, 1.979, 8.852], [4.014, 1.96, 10.202], [3.978, 3.965, 0.684], [5.989, 3.983, 2.108], [6.01, 6.038, 3.388], [3.991, 6.032, 4.724], [4.005, 3.97, 6.086], [6.004, 3.992, 7.507], [5.994, 6.01, 8.823], [3.991, 6.036, 10.167], [7.984, 0.021, 11.565], [1.988, 7.971, 12.878], [1.993, 1.986, 14.248], [7.967, 1.962, 15.599], [0.025, 3.974, 11.527], [1.981, 4.017, 12.925], [1.959, 6.007, 14.233], [-0.003, 6.03, 15.601], [4.0, 7.981, 11.593], [6.0, 0.0, 12.905], [5.996, 1.961, 14.267], [4.018, 1.988, 15.584], [3.969, 4.009, 11.567], [6.008, 3.996, 12.944], [6.029, 6.031, 14.253], [3.996, 6.005, 15.564], [7.985, 0.01, 16.949], [1.963, 0.014, 18.339], [2.007, 1.998, 19.774], [7.962, 2.0, 21.172], [7.988, 0.004, 22.535], [1.974, 0.009, 23.906], [1.983, 1.995, 25.333], [7.99, 1.972, 26.767], [7.979, 3.986, 16.928], [1.991, 3.984, 18.342], [1.982, 5.994, 19.738], [7.992, 5.991, 21.187], [7.988, 3.992, 22.537], [1.97, 3.987, 23.911], [1.987, 5.996, 25.328], [7.985, 6.017, 26.775], [3.998, 0.028, 16.971], [6.026, 0.033, 18.363], [5.985, 1.996, 19.772], [4.022, 1.996, 21.109], [4.0, 0.032, 22.507], [6.019, 0.003, 23.911], [6.008, 1.996, 25.332], [3.995, 2.0, 26.722], [4.006, 3.969, 16.949], [5.999, 3.964, 18.378], [6.008, 5.996, 19.749], [3.994, 5.996, 21.128], [4.0, 3.965, 22.509], [6.023, 3.992, 23.916], [6.003, 5.995, 25.328], [4.0, 5.989, 26.729], [7.984, 0.009, 28.153], [1.977, 0.004, 29.514], [2.024, 1.976, 30.966], [7.966, 1.965, 32.335], [7.985, 3.985, 28.171], [2.004, 3.99, 29.568], [1.994, 6.011, 30.948], [7.986, 6.022, 32.364], [4.001, 0.003, 28.131], [6.013, 0.032, 29.546], [5.967, 1.982, 30.973], [4.018, 1.96, 32.338], [3.998, 3.99, 28.147], [5.984, 3.96, 29.588], [5.995, 6.004, 30.945], [3.999, 6.029, 32.355]]}, "run_times": ["r²SCAN+rVV10 relaxation of a strained layer in VASP, 2 runs (32 atoms): 1,375 to 1,433 s each on 16 vCPUs (AMD EPYC, Intel Xeon).", "r²SCAN and HSE06 levels of a strained layer in VASP, 2 runs (32 atoms): 1,214 to 3,669 s each on 16 vCPUs (AMD EPYC, Intel Xeon).", "r²SCAN levels of a strained layer, without and with spin–orbit coupling, in VASP, 2 runs (32 atoms): 579 to 1,397 s each on 16 vCPUs (AMD EPYC).", "r²SCAN relaxation of the superlattice in VASP (96 atoms): 803 s on 60 vCPUs (AMD EPYC)."]}